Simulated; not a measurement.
{"series": "On β-ZrF₄(100) with one added ZrF₄ unit, a compound of Si hands one Cl to one Zr atom, and leaves with one of the surface's halogen atoms", "what_changes": "the ligands that stay", "about": "These values are gathered from the members' own records, and the series may have further members that aren't given here. A pair of members is compared in the methods that have both. The methods disagree on it if two put it in opposite orders, each by more than any stated margin, and it's otherwise too close to tell if one is within that margin. Signs are counted likewise. A percentage is null where the mean size is within the margin. Agreement between methods doesn't show that they're right.", "quantities": [{"quantity": "the barrier from the lowest earlier minimum on the surface to the saddle, in eV", "methods_and_checks": ["A model of a step in thermal atomic layer etching. Materials and reagents are varied systematically, so this pair needn't be a known or workable etch. A star marks what is bound to the surface. Each gas is the one written molecule, though some would condense or form dimers, as those of Al and Ga do strongly. Plane-wave PAW DFT on slabs in the DFT code, with no zero-point terms. A learned potential proposed the structures, r²SCAN+rVV10 converged them, and any other method is a single point on those. This sort missed our check against the temperatures at which chlorosilanes begin to exchange Cl for F on fluoride powders, which tests only an order. Over 14 cases, the path's highest point over the free reagent in r²SCAN+rVV10 put 16 of 22 like pairs (73%) in the measured order, where the mark was 75% and chance gives 50%. No other reagent or sort of surface was tested. Si(CH₃)₄, which doesn't react, lay above SiCl₄ on 5 of the 5 fluorides that have both values, where the mark was 5 of 6. No single step's measured barrier was found. RPBE has no dispersion term, so can put a state that dispersion binds, as it does a large adsorbed molecule, far too high. The methods' agreement is therefore also counted without it. A search with twice the effort and another seed led DFT to a highest saddle or a product over 0.1 eV lower in 8 of 28 repeated cases (by up to 1.19 eV), and to another sort of outcome in 3. On bare oxides alone, it found a lower one in 4 of 7. "], "members": [{"member": "SiCl₂(CH₃)₂", "note": "F* + SiCl₂(CH₃)₂ → Cl* + SiFCl(CH₃)₂. Si goes to a terminal F of the same Zr atom. Its starting surface lies 0.1 eV above its lowest form. Its own record lists a doubt. It counts from the gas bound at another site.", "r²SCAN+rVV10": 0.88, "HSE06-D3(BJ)": 0.91, "rev-vdW-DF2": 0.79, "RPBE": 0.79, "ωB97M-V": 0.91}, {"member": "SiCl₃(CH₃)", "note": "F* + SiCl₃(CH₃) → Cl* + SiFCl₂(CH₃). Si goes to a terminal F of the same Zr atom. Its starting surface lies 0.1 eV above its lowest form. Its own record lists a doubt. It counts from the gas bound at another site.", "r²SCAN+rVV10": 0.81, "HSE06-D3(BJ)": 0.84, "rev-vdW-DF2": 0.74, "RPBE": 0.47, "ωB97M-V": 0.85}, {"member": "SiCl₄", "note": "F* + SiCl₄ → Cl* + SiFCl₃. Si goes to a terminal F of the same Zr atom. Its starting surface lies 0.1 eV above its lowest form. Its own record lists a doubt. It counts from the gas bound at another site.", "r²SCAN+rVV10": 0.76, "HSE06-D3(BJ)": 0.76, "rev-vdW-DF2": 0.7, "RPBE": 0.31, "ωB97M-V": 0.84}, {"member": "SiHCl(CH₃)₂", "note": "F* + SiHCl(CH₃)₂ → Cl* + SiHF(CH₃)₂. Si goes to a terminal F of the same Zr atom. Its starting surface lies 0.1 eV above its lowest form. Its own record lists a doubt. It counts from the gas bound at another site.", "r²SCAN+rVV10": 0.86, "HSE06-D3(BJ)": 0.87, "rev-vdW-DF2": 0.77, "RPBE": 0.42, "ωB97M-V": 0.9}], "agreement": {"margin": 0.03, "all methods but RPBE": {"on_each_member's_sign": {"agree": 4, "disagree": 0}, "on_each_pair's_order": {"agree": 3, "disagree": 0, "too_close_to_tell": 3}}, "all methods": {"on_each_member's_sign": {"agree": 4, "disagree": 0}, "on_each_pair's_order": {"agree": 3, "disagree": 1, "too_close_to_tell": 2}}, "HSE06-D3(BJ) against r²SCAN+rVV10": {"on_each_member's_sign": {"agree": 4, "disagree": 0}, "on_each_pair's_order": {"agree": 4, "disagree": 0, "too_close_to_tell": 2}, "mean_difference": 0.0175, "mean_absolute_difference_as_percent_of_the_mean_size": 2.1, "mean_absolute_difference_in_changes_between_members_as_percent_of_their_mean_size": 26.8}, "rev-vdW-DF2 against r²SCAN+rVV10": {"on_each_member's_sign": {"agree": 4, "disagree": 0}, "on_each_pair's_order": {"agree": 4, "disagree": 0, "too_close_to_tell": 2}, "mean_difference": -0.0775, "mean_absolute_difference_as_percent_of_the_mean_size": 9.4, "mean_absolute_difference_in_changes_between_members_as_percent_of_their_mean_size": 26.8}, "ωB97M-V against r²SCAN+rVV10": {"on_each_member's_sign": {"agree": 4, "disagree": 0}, "on_each_pair's_order": {"agree": 4, "disagree": 0, "too_close_to_tell": 2}, "mean_difference": 0.0475, "mean_absolute_difference_as_percent_of_the_mean_size": 5.7, "mean_absolute_difference_in_changes_between_members_as_percent_of_their_mean_size": 36.6}, "RPBE against r²SCAN+rVV10": {"on_each_member's_sign": {"agree": 4, "disagree": 0}, "on_each_pair's_order": {"agree": 4, "disagree": 1, "too_close_to_tell": 1}, "mean_difference": -0.33, "mean_absolute_difference_as_percent_of_the_mean_size": 39.9, "mean_absolute_difference_in_changes_between_members_as_percent_of_their_mean_size": 287.8}}}, {"quantity": "the largest rise on the whole way from the reactants to the products, any desorption included, in eV", "methods_and_checks": ["A model of a step in thermal atomic layer etching. Materials and reagents are varied systematically, so this pair needn't be a known or workable etch. A star marks what is bound to the surface. Each gas is the one written molecule, though some would condense or form dimers, as those of Al and Ga do strongly. Plane-wave PAW DFT on slabs in the DFT code, with no zero-point terms. A learned potential proposed the structures, r²SCAN+rVV10 converged them, and any other method is a single point on those. This sort missed our check against the temperatures at which chlorosilanes begin to exchange Cl for F on fluoride powders, which tests only an order. Over 14 cases, the path's highest point over the free reagent in r²SCAN+rVV10 put 16 of 22 like pairs (73%) in the measured order, where the mark was 75% and chance gives 50%. No other reagent or sort of surface was tested. Si(CH₃)₄, which doesn't react, lay above SiCl₄ on 5 of the 5 fluorides that have both values, where the mark was 5 of 6. No single step's measured barrier was found. RPBE has no dispersion term, so can put a state that dispersion binds, as it does a large adsorbed molecule, far too high. The methods' agreement is therefore also counted without it. A search with twice the effort and another seed led DFT to a highest saddle or a product over 0.1 eV lower in 8 of 28 repeated cases (by up to 1.19 eV), and to another sort of outcome in 3. On bare oxides alone, it found a lower one in 4 of 7. "], "members": [{"member": "SiCl₂(CH₃)₂", "note": "F* + SiCl₂(CH₃)₂ → Cl* + SiFCl(CH₃)₂. Si goes to a terminal F of the same Zr atom. Its starting surface lies 0.1 eV above its lowest form. In r²SCAN+rVV10 it is the leaving molecule's desorption (with any later settling of the surface), after the exchange, from the most strongly bound state that was found, into which no path was calculated. Along the path alone it's 0.91 eV. Its own record lists a doubt.", "r²SCAN+rVV10": 1.1, "HSE06-D3(BJ)": 1.06, "rev-vdW-DF2": 0.84, "RPBE": 0.92, "ωB97M-V": 1.12}, {"member": "SiCl₃(CH₃)", "note": "F* + SiCl₃(CH₃) → Cl* + SiFCl₂(CH₃). Si goes to a terminal F of the same Zr atom. Its starting surface lies 0.1 eV above its lowest form. In r²SCAN+rVV10 it is the leaving molecule's desorption (with any later settling of the surface), after the exchange, from the most strongly bound state that was found, into which no path was calculated. Along the path alone it's 0.81 eV. Its own record lists a doubt.", "r²SCAN+rVV10": 0.92, "HSE06-D3(BJ)": 0.88, "rev-vdW-DF2": 0.74, "RPBE": 1.05, "ωB97M-V": 0.93}, {"member": "SiCl₄", "note": "F* + SiCl₄ → Cl* + SiFCl₃. Si goes to a terminal F of the same Zr atom. Its starting surface lies 0.1 eV above its lowest form. Its own record lists a doubt. It counts from the gas bound at another site.", "r²SCAN+rVV10": 0.76, "HSE06-D3(BJ)": 0.76, "rev-vdW-DF2": 0.7, "RPBE": 1.04, "ωB97M-V": 0.84}, {"member": "SiHCl(CH₃)₂", "note": "F* + SiHCl(CH₃)₂ → Cl* + SiHF(CH₃)₂. Si goes to a terminal F of the same Zr atom. Its starting surface lies 0.1 eV above its lowest form. In r²SCAN+rVV10 it is the leaving molecule's desorption (with any later settling of the surface), after the exchange, from the most strongly bound state that was found, into which no path was calculated. Along the path alone it's 0.86 eV. Its own record lists a doubt.", "r²SCAN+rVV10": 1.18, "HSE06-D3(BJ)": 1.11, "rev-vdW-DF2": 0.92, "RPBE": 0.74, "ωB97M-V": 1.2}], "agreement": {"margin": 0.03, "all methods but RPBE": {"on_each_member's_sign": {"agree": 4, "disagree": 0}, "on_each_pair's_order": {"agree": 6, "disagree": 0}}, "all methods": {"on_each_member's_sign": {"agree": 4, "disagree": 0}, "on_each_pair's_order": {"agree": 0, "disagree": 5, "too_close_to_tell": 1}}, "HSE06-D3(BJ) against r²SCAN+rVV10": {"on_each_member's_sign": {"agree": 4, "disagree": 0}, "on_each_pair's_order": {"agree": 6, "disagree": 0}, "mean_difference": -0.0375, "mean_absolute_difference_as_percent_of_the_mean_size": 3.8, "mean_absolute_difference_in_changes_between_members_as_percent_of_their_mean_size": 14.6}, "rev-vdW-DF2 against r²SCAN+rVV10": {"on_each_member's_sign": {"agree": 4, "disagree": 0}, "on_each_pair's_order": {"agree": 6, "disagree": 0}, "mean_difference": -0.19, "mean_absolute_difference_as_percent_of_the_mean_size": 19.2, "mean_absolute_difference_in_changes_between_members_as_percent_of_their_mean_size": 47.2}, "ωB97M-V against r²SCAN+rVV10": {"on_each_member's_sign": {"agree": 4, "disagree": 0}, "on_each_pair's_order": {"agree": 6, "disagree": 0}, "mean_difference": 0.0325, "mean_absolute_difference_as_percent_of_the_mean_size": 3.3, "mean_absolute_difference_in_changes_between_members_as_percent_of_their_mean_size": 14.6}, "RPBE against r²SCAN+rVV10": {"on_each_member's_sign": {"agree": 4, "disagree": 0}, "on_each_pair's_order": {"agree": 0, "disagree": 5, "too_close_to_tell": 1}, "mean_difference": -0.0525, "mean_absolute_difference_as_percent_of_the_mean_size": 26.0, "mean_absolute_difference_in_changes_between_members_as_percent_of_their_mean_size": 171.5}}}, {"quantity": "the saddle's energy from the gas, in eV", "methods_and_checks": ["A model of a step in thermal atomic layer etching. Materials and reagents are varied systematically, so this pair needn't be a known or workable etch. A star marks what is bound to the surface. Each gas is the one written molecule, though some would condense or form dimers, as those of Al and Ga do strongly. Plane-wave PAW DFT on slabs in the DFT code, with no zero-point terms. A learned potential proposed the structures, r²SCAN+rVV10 converged them, and any other method is a single point on those. This sort missed our check against the temperatures at which chlorosilanes begin to exchange Cl for F on fluoride powders, which tests only an order. Over 14 cases, the path's highest point over the free reagent in r²SCAN+rVV10 put 16 of 22 like pairs (73%) in the measured order, where the mark was 75% and chance gives 50%. No other reagent or sort of surface was tested. Si(CH₃)₄, which doesn't react, lay above SiCl₄ on 5 of the 5 fluorides that have both values, where the mark was 5 of 6. No single step's measured barrier was found. RPBE has no dispersion term, so can put a state that dispersion binds, as it does a large adsorbed molecule, far too high. The methods' agreement is therefore also counted without it. A search with twice the effort and another seed led DFT to a highest saddle or a product over 0.1 eV lower in 8 of 28 repeated cases (by up to 1.19 eV), and to another sort of outcome in 3. On bare oxides alone, it found a lower one in 4 of 7. "], "members": [{"member": "SiCl₂(CH₃)₂", "note": "F* + SiCl₂(CH₃)₂ → Cl* + SiFCl(CH₃)₂. Si goes to a terminal F of the same Zr atom. Its starting surface lies 0.1 eV above its lowest form. Its own record lists a doubt.", "r²SCAN+rVV10": -0.04, "HSE06-D3(BJ)": 0.01, "rev-vdW-DF2": 0.1, "RPBE": 0.92, "ωB97M-V": -0.02}, {"member": "SiCl₃(CH₃)", "note": "F* + SiCl₃(CH₃) → Cl* + SiFCl₂(CH₃). Si goes to a terminal F of the same Zr atom. Its starting surface lies 0.1 eV above its lowest form. Its own record lists a doubt.", "r²SCAN+rVV10": 0.06, "HSE06-D3(BJ)": 0.11, "rev-vdW-DF2": 0.21, "RPBE": 1.05, "ωB97M-V": 0.09}, {"member": "SiCl₄", "note": "F* + SiCl₄ → Cl* + SiFCl₃. Si goes to a terminal F of the same Zr atom. Its starting surface lies 0.1 eV above its lowest form. Its own record lists a doubt.", "r²SCAN+rVV10": 0.17, "HSE06-D3(BJ)": 0.2, "rev-vdW-DF2": 0.32, "RPBE": 1.04, "ωB97M-V": 0.21}, {"member": "SiHCl(CH₃)₂", "note": "F* + SiHCl(CH₃)₂ → Cl* + SiHF(CH₃)₂. Si goes to a terminal F of the same Zr atom. Its starting surface lies 0.1 eV above its lowest form. Its own record lists a doubt.", "r²SCAN+rVV10": -0.12, "HSE06-D3(BJ)": -0.07, "rev-vdW-DF2": 0.02, "RPBE": 0.74, "ωB97M-V": -0.1}], "agreement": {"margin": 0.03, "all methods but RPBE": {"on_each_member's_sign": {"agree": 2, "disagree": 1, "too_close_to_tell": 1}, "on_each_pair's_order": {"agree": 6, "disagree": 0}}, "all methods": {"on_each_member's_sign": {"agree": 2, "disagree": 2}, "on_each_pair's_order": {"agree": 5, "disagree": 0, "too_close_to_tell": 1}}, "HSE06-D3(BJ) against r²SCAN+rVV10": {"on_each_member's_sign": {"agree": 3, "disagree": 0, "too_close_to_tell": 1}, "on_each_pair's_order": {"agree": 6, "disagree": 0}, "mean_difference": 0.045, "mean_absolute_difference_as_percent_of_the_mean_size": 46.2, "mean_absolute_difference_in_changes_between_members_as_percent_of_their_mean_size": 6.2}, "rev-vdW-DF2 against r²SCAN+rVV10": {"on_each_member's_sign": {"agree": 2, "disagree": 1, "too_close_to_tell": 1}, "on_each_pair's_order": {"agree": 6, "disagree": 0}, "mean_difference": 0.145, "mean_absolute_difference_as_percent_of_the_mean_size": 148.7, "mean_absolute_difference_in_changes_between_members_as_percent_of_their_mean_size": 4.1}, "ωB97M-V against r²SCAN+rVV10": {"on_each_member's_sign": {"agree": 3, "disagree": 0, "too_close_to_tell": 1}, "on_each_pair's_order": {"agree": 6, "disagree": 0}, "mean_difference": 0.0275, "mean_absolute_difference_as_percent_of_the_mean_size": 28.2, "mean_absolute_difference_in_changes_between_members_as_percent_of_their_mean_size": 7.2}, "RPBE against r²SCAN+rVV10": {"on_each_member's_sign": {"agree": 2, "disagree": 2}, "on_each_pair's_order": {"agree": 5, "disagree": 0, "too_close_to_tell": 1}, "mean_difference": 0.92, "mean_absolute_difference_as_percent_of_the_mean_size": 943.6, "mean_absolute_difference_in_changes_between_members_as_percent_of_their_mean_size": 49.5}}}, {"quantity": "the adsorption energy, in eV", "methods_and_checks": ["A model of a step in thermal atomic layer etching. Materials and reagents are varied systematically, so this pair needn't be a known or workable etch. A star marks what is bound to the surface. Each gas is the one written molecule, though some would condense or form dimers, as those of Al and Ga do strongly. Plane-wave PAW DFT on slabs in the DFT code, with no zero-point terms. A learned potential proposed the structures, r²SCAN+rVV10 converged them, and any other method is a single point on those. This sort missed our check against the temperatures at which chlorosilanes begin to exchange Cl for F on fluoride powders, which tests only an order. Over 14 cases, the path's highest point over the free reagent in r²SCAN+rVV10 put 16 of 22 like pairs (73%) in the measured order, where the mark was 75% and chance gives 50%. No other reagent or sort of surface was tested. Si(CH₃)₄, which doesn't react, lay above SiCl₄ on 5 of the 5 fluorides that have both values, where the mark was 5 of 6. No single step's measured barrier was found. RPBE has no dispersion term, so can put a state that dispersion binds, as it does a large adsorbed molecule, far too high. The methods' agreement is therefore also counted without it. A search with twice the effort and another seed led DFT to a highest saddle or a product over 0.1 eV lower in 8 of 28 repeated cases (by up to 1.19 eV), and to another sort of outcome in 3. On bare oxides alone, it found a lower one in 4 of 7. "], "members": [{"member": "SiCl₂(CH₃)₂", "note": "F* + SiCl₂(CH₃)₂ → Cl* + SiFCl(CH₃)₂. Its starting surface lies 0.1 eV above its lowest form. Its own record lists a doubt.", "r²SCAN+rVV10": -0.92, "HSE06-D3(BJ)": -0.9, "rev-vdW-DF2": -0.69, "RPBE": 0.43, "ωB97M-V": -0.94}, {"member": "SiCl₃(CH₃)", "note": "F* + SiCl₃(CH₃) → Cl* + SiFCl₂(CH₃). Its starting surface lies 0.1 eV above its lowest form. Its own record lists a doubt.", "r²SCAN+rVV10": -0.75, "HSE06-D3(BJ)": -0.74, "rev-vdW-DF2": -0.52, "RPBE": 0.58, "ωB97M-V": -0.76}, {"member": "SiCl₄", "note": "F* + SiCl₄ → Cl* + SiFCl₃. Its starting surface lies 0.1 eV above its lowest form. Its own record lists a doubt.", "r²SCAN+rVV10": -0.6, "HSE06-D3(BJ)": -0.56, "rev-vdW-DF2": -0.38, "RPBE": 0.72, "ωB97M-V": -0.62}, {"member": "SiHCl(CH₃)₂", "note": "F* + SiHCl(CH₃)₂ → Cl* + SiHF(CH₃)₂. Its starting surface lies 0.1 eV above its lowest form. Its own record lists a doubt.", "r²SCAN+rVV10": -0.98, "HSE06-D3(BJ)": -0.94, "rev-vdW-DF2": -0.75, "RPBE": 0.32, "ωB97M-V": -1.0}], "agreement": {"margin": 0.03, "all methods but RPBE": {"on_each_member's_sign": {"agree": 4, "disagree": 0}, "on_each_pair's_order": {"agree": 6, "disagree": 0}}, "all methods": {"on_each_member's_sign": {"agree": 0, "disagree": 4}, "on_each_pair's_order": {"agree": 6, "disagree": 0}}, "HSE06-D3(BJ) against r²SCAN+rVV10": {"on_each_member's_sign": {"agree": 4, "disagree": 0}, "on_each_pair's_order": {"agree": 6, "disagree": 0}, "mean_difference": 0.0275, "mean_absolute_difference_as_percent_of_the_mean_size": 3.4, "mean_absolute_difference_in_changes_between_members_as_percent_of_their_mean_size": 8.4}, "rev-vdW-DF2 against r²SCAN+rVV10": {"on_each_member's_sign": {"agree": 4, "disagree": 0}, "on_each_pair's_order": {"agree": 6, "disagree": 0}, "mean_difference": 0.228, "mean_absolute_difference_as_percent_of_the_mean_size": 28.0, "mean_absolute_difference_in_changes_between_members_as_percent_of_their_mean_size": 2.3}, "ωB97M-V against r²SCAN+rVV10": {"on_each_member's_sign": {"agree": 4, "disagree": 0}, "on_each_pair's_order": {"agree": 6, "disagree": 0}, "mean_difference": -0.0175, "mean_absolute_difference_as_percent_of_the_mean_size": 2.2, "mean_absolute_difference_in_changes_between_members_as_percent_of_their_mean_size": 2.3}, "RPBE against r²SCAN+rVV10": {"on_each_member's_sign": {"agree": 0, "disagree": 4}, "on_each_pair's_order": {"agree": 6, "disagree": 0}, "mean_difference": 1.32, "mean_absolute_difference_as_percent_of_the_mean_size": 163.1, "mean_absolute_difference_in_changes_between_members_as_percent_of_their_mean_size": 12.2}}}, {"quantity": "the reaction energy, in eV", "methods_and_checks": ["A model of a step in thermal atomic layer etching. Materials and reagents are varied systematically, so this pair needn't be a known or workable etch. A star marks what is bound to the surface. Each gas is the one written molecule, though some would condense or form dimers, as those of Al and Ga do strongly. Plane-wave PAW DFT on slabs in the DFT code, with no zero-point terms. A learned potential proposed the structures, r²SCAN+rVV10 converged them, and any other method is a single point on those. This sort missed our check against the temperatures at which chlorosilanes begin to exchange Cl for F on fluoride powders, which tests only an order. Over 14 cases, the path's highest point over the free reagent in r²SCAN+rVV10 put 16 of 22 like pairs (73%) in the measured order, where the mark was 75% and chance gives 50%. No other reagent or sort of surface was tested. Si(CH₃)₄, which doesn't react, lay above SiCl₄ on 5 of the 5 fluorides that have both values, where the mark was 5 of 6. No single step's measured barrier was found. RPBE has no dispersion term, so can put a state that dispersion binds, as it does a large adsorbed molecule, far too high. The methods' agreement is therefore also counted without it. A search with twice the effort and another seed led DFT to a highest saddle or a product over 0.1 eV lower in 8 of 28 repeated cases (by up to 1.19 eV), and to another sort of outcome in 3. On bare oxides alone, it found a lower one in 4 of 7. "], "members": [{"member": "SiCl₂(CH₃)₂", "note": "F* + SiCl₂(CH₃)₂ → Cl* + SiFCl(CH₃)₂. The surfaces before and after are each in the lowest form that was found with the ligand on that atom, and not the path's own. Any moves count from a rebuilt surface, 0.06 eV below the prepared one in r²SCAN+rVV10, in which the Zr atom has 6 F as neighbours. r²SCAN+rVV10 chose those forms, and in rev-vdW-DF2, RPBE and HSE06-D3(BJ) the path's own starting surface is lower, and in RPBE the path's own product is lower. Its own record lists a doubt.", "r²SCAN+rVV10": -0.22, "rev-vdW-DF2": -0.15, "RPBE": -0.08, "HSE06-D3(BJ)": -0.19, "ωB97M-V": -0.18}, {"member": "SiCl₃(CH₃)", "note": "F* + SiCl₃(CH₃) → Cl* + SiFCl₂(CH₃). The surfaces before and after are each in the lowest form that was found with the ligand on that atom, and not the path's own. Any moves count from a rebuilt surface, 0.06 eV below the prepared one in r²SCAN+rVV10, in which the Zr atom has 6 F as neighbours. r²SCAN+rVV10 chose those forms, and in rev-vdW-DF2, RPBE and HSE06-D3(BJ) the path's own starting surface is lower, and in RPBE the path's own product is lower. Its own record lists a doubt.", "r²SCAN+rVV10": -0.27, "rev-vdW-DF2": -0.19, "RPBE": -0.12, "HSE06-D3(BJ)": -0.23, "ωB97M-V": -0.22}, {"member": "SiCl₄", "note": "F* + SiCl₄ → Cl* + SiFCl₃. The surfaces before and after are each in the lowest form that was found with the ligand on that atom, and not the path's own. Any moves count from a rebuilt surface, 0.06 eV below the prepared one in r²SCAN+rVV10, in which the Zr atom has 6 F as neighbours. r²SCAN+rVV10 chose those forms, and in rev-vdW-DF2, RPBE and HSE06-D3(BJ) the path's own starting surface is lower, and in rev-vdW-DF2, RPBE and HSE06-D3(BJ) the path's own product is lower. Its own record lists a doubt.", "r²SCAN+rVV10": -0.29, "rev-vdW-DF2": -0.2, "RPBE": -0.14, "HSE06-D3(BJ)": -0.25, "ωB97M-V": -0.24}, {"member": "SiHCl(CH₃)₂", "note": "F* + SiHCl(CH₃)₂ → Cl* + SiHF(CH₃)₂. The surfaces before and after are each in the lowest form that was found with the ligand on that atom, and not the path's own. Any moves count from a rebuilt surface, 0.06 eV below the prepared one in r²SCAN+rVV10, in which the Zr atom has 6 F as neighbours. r²SCAN+rVV10 chose those forms, and in rev-vdW-DF2, RPBE and HSE06-D3(BJ) the path's own starting surface is lower, and in rev-vdW-DF2, RPBE and HSE06-D3(BJ) the path's own product is lower. Its own record lists a doubt.", "r²SCAN+rVV10": -0.14, "rev-vdW-DF2": -0.08, "RPBE": -0.01, "HSE06-D3(BJ)": -0.12, "ωB97M-V": -0.1}], "agreement": {"margin": 0.03, "all methods but RPBE": {"on_each_member's_sign": {"agree": 4, "disagree": 0}, "on_each_pair's_order": {"agree": 5, "disagree": 0, "too_close_to_tell": 1}}, "all methods": {"on_each_member's_sign": {"agree": 3, "disagree": 0, "too_close_to_tell": 1}, "on_each_pair's_order": {"agree": 5, "disagree": 0, "too_close_to_tell": 1}}, "rev-vdW-DF2 against r²SCAN+rVV10": {"on_each_member's_sign": {"agree": 4, "disagree": 0}, "on_each_pair's_order": {"agree": 5, "disagree": 0, "too_close_to_tell": 1}, "mean_difference": 0.075, "mean_absolute_difference_as_percent_of_the_mean_size": 32.6, "mean_absolute_difference_in_changes_between_members_as_percent_of_their_mean_size": 20.0}, "HSE06-D3(BJ) against r²SCAN+rVV10": {"on_each_member's_sign": {"agree": 4, "disagree": 0}, "on_each_pair's_order": {"agree": 5, "disagree": 0, "too_close_to_tell": 1}, "mean_difference": 0.0325, "mean_absolute_difference_as_percent_of_the_mean_size": 14.1, "mean_absolute_difference_in_changes_between_members_as_percent_of_their_mean_size": 14.0}, "ωB97M-V against r²SCAN+rVV10": {"on_each_member's_sign": {"agree": 4, "disagree": 0}, "on_each_pair's_order": {"agree": 5, "disagree": 0, "too_close_to_tell": 1}, "mean_difference": 0.045, "mean_absolute_difference_as_percent_of_the_mean_size": 19.6, "mean_absolute_difference_in_changes_between_members_as_percent_of_their_mean_size": 8.0}, "RPBE against r²SCAN+rVV10": {"on_each_member's_sign": {"agree": 3, "disagree": 0, "too_close_to_tell": 1}, "on_each_pair's_order": {"agree": 5, "disagree": 0, "too_close_to_tell": 1}, "mean_difference": 0.143, "mean_absolute_difference_as_percent_of_the_mean_size": 62.0, "mean_absolute_difference_in_changes_between_members_as_percent_of_their_mean_size": 14.0}}}]}